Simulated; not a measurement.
{"formula": "NiAuS2", "space_group": "R-3m", "property": "altermagnetism and spin splitting", "method": {"name": "r²SCAN", "program": "dft", "known_error": "Its classing of a given order agreed with a second analysis for all 137 antiferromagnets in our tests, so it is as sure as the calculated order and structure."}, "notes": ["The values leave out spin–orbit coupling.", "The remaining notes are on the crystal's structure and ground state.", "Without a U, r²SCAN can turn an insulating sulfide or selenide with moments into a metal, as r²SCAN did GaV₄S₈ in our tests, though most such metals had no gap in HSE06 either.", "r²SCAN can give a metal moments that are too large, or that the real one lacks, and can choose the wrong order."], "caution": "The crystal's structure or ground state is in some doubt; see the notes after the results.", "values": {"is_altermagnet": false, "largest_spin_moment_within_a_sphere_μB": 0.81}, "structure": {"cell": {"a": 3.41, "c": 20.977}, "sites": [["Ni", "3a", 0, 0, 0], ["Au", "3b", 0, 0, 0.5], ["S", "6c", 0, 0, 0.3904]], "relaxed_in": "r²SCAN", "starting_structure": "a calculated one from the Alexandria database"}, "ground_state": {"method": "r²SCAN", "program": "dft", "energy_above_hull_meV_per_atom": 0, "magnetic_order": "antiferromagnetic"}, "notes_on_the_results": {"notes": ["In the calculated order, spins are parallel out to 6.82 Å, and opposed in all of the Ni–Ni pairs at 7.26 Å and in all at 8.02 Å. The real crystal's pattern can be another.", "It isn't an altermagnet, since a translation takes one spin's atoms to the other's, which makes the two spins' bands the same at every k-point. None of the orders that were searched is one.", "The remaining notes are on the crystal's structure and ground state.", "The Ni ions lie on a symmetry axis and, by a rough count from the net moment, may have their d level partly filled, and no run started from a Jahn–Teller distortion that alternates from ion to ion. So r²SCAN could have missed a gap that needs such a distortion, or an order of the orbitals or charges."]}}